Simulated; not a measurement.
{"formula": "Ce2CoGe", "space_group": "P2_1/m", "property": "orbital make-up of the electronic states", "method": {"name": "r²SCAN, with Löwdin's projections of the states", "program": "our DFT code", "known_error": "In our tests on 61 crystals, our DFT code and VASP agreed within 0.05 eV on a centre and 1 point on a share nine times in ten, but another choice of orbitals often changes a share by 10 to 60% of itself, and typically moves a centre by 0.1 eV, or by 0.3 for an early metal's d and 0.7 for a metal's p."}, "notes": ["Our DFT code projects the states on free atoms' orbitals, made orthogonal by Löwdin's method, and our own script averages over energy, so counts and shares are approximate.", "A shell's centre is the mean energy of the middle 80% of its filled states, over all its element's atoms, and its marks are the means around their 10% and 90% points. Its count includes its share of the bonds, so a formally empty shell has one too.", "Energies are from the Fermi level, and states are counted down to −12 eV, or −17 for Ce 5d, Ge 4s and Ge 4p. A shell may have gaps between its marks, so its centre is a mean and needn't be a level. Weight in a distant band can pull a mark far out, and the centre too.", "Densities of states are of both spins, and are converged to about 5%, except beside narrow peaks and in dips. Those at the Fermi level are averaged over about 0.1 eV, so beside a steep edge they take in its tail.", "The rest of the states lies in shells that aren't named, such as most elements' outer s, or in no orbital, as between the atoms. Most metals' empty p shells aren't projected on, so their neighbours' counts and shares take in part of that weight.", "The d shell of Ce is wide enough to take in part of the neighbours' states, so its weight in the filled states and at the Fermi level can be too high.", "These states are calculated without spin–orbit coupling, which would split Ce 4f.", "The remaining notes are on the crystal's structure and ground state.", "r²SCAN leaves the 4f electron of trivalent Ce at the Fermi level, which can make an insulator a metal. A partly filled 4f shell has several states in r²SCAN, and a calculation can end in one that is up to 0.1 eV per atom above the lowest. r²SCAN puts the magnetic metals Cr, Fe and Co too low in energy beside many of their compounds, so one that has been made can seem unstable, most of all where that element is among its competing phases.", "r²SCAN can give a metal moments that are too large, or that the real one lacks, and can choose the wrong order."], "caution": "The crystal's structure or ground state is in some doubt; see the notes after the results.", "structure": {"cell": {"a": 4.943, "b": 4.23, "c": 8.525, "beta": 95.45}, "sites": [["Ce", "2e", 0.1982, 0.25, 0.4612], ["Ce", "2e", 0.7402, 0.25, 0.8961], ["Co", "2e", 0.113, 0.25, 0.8111], ["Ge", "2e", 0.6801, 0.25, 0.2518]], "relaxed_in": "r²SCAN", "starting_structure": "a calculated one from the Alexandria database"}, "values": {"filled_shells": {"Ce 5d": {"electrons_per_atom": 2.4, "centre_eV": -2.08, "lower_mark_eV": -5.1, "upper_mark_eV": -0.3}, "Ce 4f": {"electrons_per_atom": 1.1, "centre_eV": -1.03, "lower_mark_eV": -2.9, "upper_mark_eV": -0.1}, "Co 3d": {"electrons_per_atom": 7.8, "centre_eV": -2.45, "lower_mark_eV": -3.5, "upper_mark_eV": -1.3}, "Ge 4s": {"electrons_per_atom": 1.3, "centre_eV": -8.6, "lower_mark_eV": -8.9, "upper_mark_eV": -7.0}, "Ge 4p": {"electrons_per_atom": 2.9, "centre_eV": -2.46, "lower_mark_eV": -3.9, "upper_mark_eV": -0.9}}, "states_at_the_fermi_level_per_eV_per_atom": 1.06, "mean_states_per_eV_per_atom_in_ranges_from_the_fermi_level": {"−1.5 to 0 eV": 0.9, "−0.3 to 0 eV": 1.08, "0 to 0.3 eV": 1.13, "0 to 1.5 eV": 4.05}, "shares_at_the_fermi_level_percent": {"Ce 4f": 56, "Ce 5d": 28, "Co 3d": 5, "Ge 4p": 4, "the rest": 6}, "states_at_the_fermi_level_per_eV_per_atom_of_its_element": {"Ce 5d": 0.6, "Ce 4f": 1.19, "Co 3d": 0.2, "Ge 4s": 0.015, "Ge 4p": 0.18}}, "ground_state": {"method": "r²SCAN", "program": "our DFT code", "energy_above_hull_meV_per_atom": 40, "magnetic_order": "ferromagnetic", "kind_of_order_is_decided_in_this_method": false}, "notes_on_the_results": {"notes": ["Within 1.5 eV of the Fermi level the density of states, per eV and atom and averaged over about 0.1 eV, is highest (6.78) at +0.75 eV. Within 1.5 eV of the Fermi level it is lowest (0.58) at −0.75 eV.", "The remaining notes are on the crystal's structure and ground state.", "The crystal lies 40 meV per atom above another structure of this formula, one from our own calculations in space group Pmmn.", "The magnetic order is undecided, since the lowest states are too close to rank with confidence."]}, "run_times": {"this_property": ["Our DFT code, r²SCAN single point with density of states (8 atoms, 315 k-points, 1,792-point k-mesh for the density of states, spin-polarised): 8.6 min on 16 vCPUs (Intel Xeon)."]}}